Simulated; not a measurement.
{"layers_of": "NH", "formula": "HN", "series": "Only the coverage changes.", "face": "Ir(100)", "about": "Part of a network of reactions for the thermal atomic layer deposition of Ir on itself. The slab was cut from the crystal at rev-vdW-DF2's lattice (a = 3.859 Å), and is 7.7 Å thick, with its lowest 60% of atoms held. In rev-vdW-DF2 its surface energy is 22% above that of the lowest face that was tried, (111). In rev-vdW-DF2's tests of this slab with Cl, CO and an adatom, a finer k-mesh than the energies' moved an energy of adsorption by up to 0.009 eV (0.5%), a wider cell (where the site was the same) by 0.02 eV (0.9%), and more held layers by 0.06 eV (3.3%), where the percentages are of those energies' mean size. This face is as it was cut. A real clean Ir(100) takes on a denser, nearly hexagonal top layer, which many adsorbates undo, and which wasn't calculated.", "method": "Plane-wave PAW DFT in our DFT code. rev-vdW-DF2 made the structures and vibrations, from starts that learned potentials proposed, and r²SCAN+rVV10, optB88-vdW and RPBE are single points on those structures. optB88-vdW is close kin to rev-vdW-DF2, so their agreement shows little. RPBE has no dispersion, so it binds large fragments too weakly, to the slab and to each other. A star marks what is adsorbed. Energies are electronic, with no zero-point energy unless they say so. PET-MAD ran with D3 dispersion. The slab is Ir80, with its lowest 48 atoms held, in a cell of 1.19 nm² by 25 Å, with a dipole correction. Its k-mesh is 2×2 shifted for structures and 3×3 shifted for energies, which are extrapolated from a Gaussian smearing of 0.2 eV. Each energy had a search for lower electronic states. rev-vdW-DF2's also tested for a magnet, and the other methods have spin only where it found one. Each layer is the lowest that was found with every copy whole and touching the slab, and with no atom of the slab over about 1.8 Å from its site. It has to repeat with the cell, so an order that doesn't fit is missed. Copies may not come within bonding distance, of about 1.25 single bonds, except by metal, Si or B atoms, or as bare P. Nothing here tests a layer against breaking up, or against a compound of the film.", "known_errors": ["Against 9 binding energies of H, O and small molecules on Ru, Rh and Ir, derived from measurements, the mean absolute error was 0.33 eV (29% of the mean size) in rev-vdW-DF2, 0.49 (43%) in r²SCAN+rVV10, 0.33 (29%) in optB88-vdW and 0.29 (25%) in RPBE. In rev-vdW-DF2, all of them were too strong. RPBE's error is mostly that of NH₃ and two alkanes, which it binds too weakly or not at all. In rev-vdW-DF2, 7 differences between them of over 0.2 eV (0.61 on average) were 25% off, and 100% had the right sign. So rev-vdW-DF2 missed our pass mark (0.2 eV and 25%, with differences under 50% off and 85% right in sign). Trends between faces are barely tested. No measured case had a halogen, a precursor or a large ligand, or was on Mo or a compound.", "Against the 7 densest layers seen in vacuum on Ru and Rh, the mean absolute error was 0.10 of a layer (17% of the mean size) in rev-vdW-DF2, 0.14 (23%) in r²SCAN+rVV10, 0.10 (17%) in optB88-vdW and 0.08 (14%) in RPBE. Ours end where one more molecule binds by under 30 kT, partly at assumed temperatures, and Cl's and Br's were 56% and 31% too dense in rev-vdW-DF2, though slow sticking may limit the measured ones. Against 2 measured falls of binding with coverage on Ru, the mean absolute error was 0.18 eV (41% of the mean size) in rev-vdW-DF2, 0.15 (34%) in r²SCAN+rVV10, 0.18 (40%) in optB88-vdW and 0.07 (16%) in RPBE. So rev-vdW-DF2 met our pass mark (20% in the layers, and 0.2 eV and 50% in the falls). No measured case was of a large ligand, or on Mo or a compound.", "For 42 random fragments and faces, a search twice as long from another seed differed by 0.010 eV a copy on average over 216 counts (4% of their mean change with coverage), and 0.24 at worst, where no atom of the slab had moved by over 0.8 Å. Where one had, it was 0.037 eV a copy on average over 69 counts (11% of their mean change with coverage), and 0.23 at worst.", "In 54 random cases with no spin in the narrower cells, VASP's r²SCAN+rVV10 gave the changes in a copy's mean energy with coverage within 0.011 eV of this program's on average (2.4% of their mean size), and 0.05 eV at worst."], "search": "At each count the learned potential PET-MAD began 64 to 96 relaxations, of ordered and random arrangements and of changes to the lowest. Another learned potential also ranked the lowest, with short anneals. DFT relaxed up to 4 of each count, and a lower one may exist.", "reaction": "NH3(g) → NH* + H2(g)", "how_to_read": "A further copy's energy is the mean for those added since the row before. Structures have z from the clean slab's highest atom. Distances between copies leave out H. Only the last listed copy vibrates, with everything else still, and it needn't be a typical one.", "clean_face_in_rev-vdW-DF2": {"sides_Å": [[10.91, 0.0], [0.0, 10.91]], "repeats_of_its_smallest_cell": 16, "work_function_eV": 5.81, "highest_atoms_Å": "Ir 1.36 1.36 -1.82; Ir 1.36 4.09 -1.82; Ir 1.36 6.82 -1.82; Ir 1.36 9.55 -1.82; Ir 4.09 1.36 -1.82; Ir 4.09 4.09 -1.82; Ir 4.09 6.82 -1.82; Ir 4.09 9.55 -1.82; Ir 6.82 1.36 -1.82; Ir 6.82 4.09 -1.82; Ir 6.82 6.82 -1.82; Ir 6.82 9.55 -1.82; Ir 9.55 1.36 -1.82; Ir 9.55 4.09 -1.82; Ir 9.55 6.82 -1.82; Ir 9.55 9.55 -1.82; Ir 0.00 0.00 0.00; Ir 0.00 2.73 0.00; Ir 0.00 5.46 0.00; Ir 0.00 8.19 0.00; Ir 2.73 0.00 0.00; Ir 2.73 2.73 0.00; Ir 2.73 5.46 0.00; Ir 2.73 8.19 0.00; Ir 5.46 0.00 0.00; Ir 5.46 2.73 0.00; Ir 5.46 5.46 0.00; Ir 5.46 8.19 0.00; Ir 8.19 0.00 0.00; Ir 8.19 2.73 0.00; Ir 8.18 5.46 0.00; Ir 8.19 8.19 0.00"}, "layers": [{"copies": 1, "per_nm²": 0.8, "each_further_copy_eV": {"rev-vdW-DF2": -0.28, "r²SCAN+rVV10": -0.33, "optB88-vdW": -0.25, "RPBE": 0.27, "range": "0.60 eV, 212% of their mean size (0.08 eV without RPBE)", "signs": "differ, but only by RPBE's"}, "in_rev-vdW-DF2": {"copies_by_their_bonds": {"N to 4 Ir": 1}, "bonds_to_the_slab_Å": {"N–Ir": "2.18"}, "mean_bader_charge_e": -0.57, "work_function_eV": 5.5, "largest_move_of_a_slab_atom_Å": 0.06, "the_last_copy's_wavenumbers_cm-1": "267 267 467 859 862 3355", "structure_Å": "N 1.36 4.09 1.07; H 1.36 4.09 2.09"}}, {"copies": 4, "per_nm²": 3.4, "each_further_copy_eV": {"rev-vdW-DF2": -0.24, "r²SCAN+rVV10": -0.31, "optB88-vdW": -0.21, "RPBE": 0.3, "range": "0.61 eV, 230% of their mean size (0.10 eV without RPBE)", "signs": "differ, but only by RPBE's"}, "mean_of_all_copies_eV": {"rev-vdW-DF2": -0.25, "r²SCAN+rVV10": -0.31, "optB88-vdW": -0.22, "RPBE": 0.29}, "in_rev-vdW-DF2": {"copies_by_their_bonds": {"N to 4 Ir": 4}, "bonds_to_the_slab_Å": {"N–Ir": "2.18"}, "to_the_nearest_other_copy_Å": "5.46", "mean_bader_charge_e": -0.59, "work_function_eV": 4.56, "largest_move_of_a_slab_atom_Å": 0.06, "the_last_copy's_wavenumbers_cm-1": "282 283 469 857 861 3366", "structure_Å": "N 6.82 6.82 1.07; H 6.82 6.82 2.10; N 1.36 6.82 1.08; H 1.36 6.82 2.10; N 1.36 1.36 1.07; H 1.36 1.36 2.10; N 6.82 1.36 1.08; H 6.82 1.36 2.10"}}, {"copies": 6, "per_nm²": 5.0, "each_further_copy_eV": {"rev-vdW-DF2": 0.32, "r²SCAN+rVV10": 0.35, "optB88-vdW": 0.34, "RPBE": 0.83, "range": "0.51 eV, 111% of their mean size (0.03 eV without RPBE)", "signs": "agree"}, "mean_of_all_copies_eV": {"rev-vdW-DF2": -0.06, "r²SCAN+rVV10": -0.09, "optB88-vdW": -0.03, "RPBE": 0.47}, "in_rev-vdW-DF2": {"copies_by_their_bonds": {"N to 4 Ir": 6}, "bonds_to_the_slab_Å": {"N–Ir": "2.15 to 2.24"}, "to_the_nearest_other_copy_Å": "3.90", "mean_bader_charge_e": -0.59, "work_function_eV": 3.94, "largest_move_of_a_slab_atom_Å": 0.06, "the_last_copy's_wavenumbers_cm-1": "255 261 469 857 859 3353", "structure_Å": "N 1.36 1.37 1.13; H 1.36 1.37 2.16; N 9.55 9.49 1.11; H 9.55 9.47 2.14; N 9.55 4.15 1.11; H 9.55 4.18 2.14; N 6.82 1.37 1.13; H 6.82 1.37 2.16; N 4.09 9.49 1.11; H 4.09 9.47 2.14; N 4.09 4.15 1.11; H 4.09 4.18 2.14"}}, {"copies": 8, "per_nm²": 6.7, "each_further_copy_eV": {"rev-vdW-DF2": 0.32, "r²SCAN+rVV10": 0.36, "optB88-vdW": 0.33, "RPBE": 0.82, "range": "0.50 eV, 109% of their mean size (0.04 eV without RPBE)", "signs": "agree"}, "mean_of_all_copies_eV": {"rev-vdW-DF2": 0.04, "r²SCAN+rVV10": 0.02, "optB88-vdW": 0.06, "RPBE": 0.56}, "in_rev-vdW-DF2": {"copies_by_their_bonds": {"N to 4 Ir": 8}, "bonds_to_the_slab_Å": {"N–Ir": "2.21"}, "to_the_nearest_other_copy_Å": "3.86", "mean_bader_charge_e": -0.6, "work_function_eV": 3.34, "largest_move_of_a_slab_atom_Å": 0.07, "the_last_copy's_wavenumbers_cm-1": "231 237 464 860 863 3328", "structure_Å": "N 4.09 6.82 1.14; H 4.09 6.82 2.17; N 9.55 6.82 1.15; H 9.55 6.82 2.17; N 4.09 1.36 1.15; H 4.09 1.36 2.17; N 9.55 1.36 1.14; H 9.55 1.36 2.17; N 6.82 4.09 1.15; H 6.82 4.09 2.17; N 1.36 4.09 1.15; H 1.36 4.09 2.17; N 6.82 9.55 1.15; H 6.82 9.55 2.17; N 1.37 9.55 1.15; H 1.37 9.55 2.17"}}, {"copies": 10, "per_nm²": 8.4, "each_further_copy_eV": {"rev-vdW-DF2": 0.3, "r²SCAN+rVV10": 0.29, "optB88-vdW": 0.26, "RPBE": 0.84, "range": "0.58 eV, 137% of their mean size (0.04 eV without RPBE)", "signs": "agree"}, "mean_of_all_copies_eV": {"rev-vdW-DF2": 0.09, "r²SCAN+rVV10": 0.08, "optB88-vdW": 0.1, "RPBE": 0.61}, "in_rev-vdW-DF2": {"copies_by_their_bonds": {"N to 2 Ir": 8, "N to 4 Ir": 2}, "bonds_to_the_slab_Å": {"N–Ir": "1.95 to 2.20"}, "to_the_nearest_other_copy_Å": "2.72 to 3.07", "mean_bader_charge_e": -0.52, "work_function_eV": 4.59, "largest_move_of_a_slab_atom_Å": 0.13, "the_last_copy_is_bonded": "N to 2 Ir", "the_last_copy's_wavenumbers_cm-1": "288 473 539 758 1029 2968", "structure_Å": "N 9.61 5.35 1.46; H 9.62 4.49 2.05; N 9.61 -0.11 1.46; H 9.62 -0.97 2.05; N 4.03 2.83 1.46; H 4.03 3.69 2.05; N 4.03 8.29 1.46; H 4.03 9.15 2.05; N 6.82 6.82 1.14; H 6.83 6.82 2.17; N 6.82 1.37 1.14; H 6.81 1.37 2.17; N 9.61 8.07 1.44; H 9.59 7.20 2.03; N 9.61 2.62 1.44; H 9.59 1.74 2.02; N 4.04 0.11 1.44; H 4.05 0.98 2.03; N 4.04 5.57 1.44; H 4.05 6.44 2.02"}}, {"copies": 11, "per_nm²": 9.2, "mean_of_all_copies_eV": {"rev-vdW-DF2": 0.16, "r²SCAN+rVV10": 0.13, "optB88-vdW": 0.16, "RPBE": 0.69}, "in_rev-vdW-DF2": {"copies_by_their_bonds": {"N to 3 Ir": 7, "N to 4 Ir": 3, "N to 2 Ir": 1}, "bonds_to_the_slab_Å": {"N–Ir": "1.97 to 2.29"}, "to_the_nearest_other_copy_Å": "2.67 to 3.41", "mean_bader_charge_e": -0.58, "work_function_eV": 2.99, "largest_move_of_a_slab_atom_Å": 1.5, "the_last_copy_is_bonded": "N to 3 Ir", "the_last_copy's_wavenumbers_cm-1": "380 512 550 771 814 3290", "structure_Å": "N 4.05 4.08 1.14; H 4.02 4.08 2.17; N 4.05 9.56 1.15; H 4.02 9.56 2.17; N 8.89 4.18 1.43; H 8.64 4.17 2.43; N 8.89 9.46 1.43; H 8.64 9.47 2.43; N 5.47 1.36 1.50; H 4.70 1.37 2.19; N 6.76 6.82 1.12; H 6.77 6.82 2.15; N 1.11 5.48 1.22; H 1.24 5.51 2.24; N 1.05 0.00 1.25; H 1.20 0.00 2.27; N 1.05 2.73 1.25; H 1.20 2.73 2.27; N 1.11 8.16 1.22; H 1.24 8.13 2.24; N 8.82 1.36 1.43; H 8.53 1.36 2.42"}}, {"copies": 12, "per_nm²": 10.1, "mean_of_all_copies_eV": {"rev-vdW-DF2": 0.14, "r²SCAN+rVV10": 0.12, "optB88-vdW": 0.15, "RPBE": 0.67}, "in_rev-vdW-DF2": {"copies_by_their_bonds": {"N to 2 Ir": 8, "N to 4 Ir": 4}, "bonds_to_the_slab_Å": {"N–Ir": "1.98 to 2.19"}, "to_the_nearest_other_copy_Å": "2.69 to 3.05", "mean_bader_charge_e": -0.53, "work_function_eV": 4.25, "largest_move_of_a_slab_atom_Å": 0.13, "the_last_copy_is_bonded": "N to 4 Ir", "the_last_copy's_wavenumbers_cm-1": "249 375 512 881 949 3326", "structure_Å": "N 5.54 6.82 1.51; H 6.45 6.82 2.04; N 2.78 6.82 1.48; H 3.67 6.82 2.05; N 9.55 4.09 1.13; H 9.55 4.09 2.16; N 11.00 6.82 1.51; H 11.90 6.82 2.04; N 2.64 1.36 1.51; H 1.74 1.36 2.04; N 8.23 6.82 1.48; H 9.12 6.82 2.05; N 4.09 4.09 1.13; H 4.09 4.09 2.16; N -0.05 1.36 1.48; H -0.94 1.37 2.05; N 9.55 9.55 1.13; H 9.55 9.55 2.16; N 8.10 1.36 1.51; H 7.20 1.36 2.04; N 5.41 1.36 1.48; H 4.52 1.37 2.05; N 4.09 9.55 1.13; H 4.09 9.55 2.16"}}, {"copies": 14, "per_nm²": 11.8, "each_further_copy_eV": {"rev-vdW-DF2": 1.46, "r²SCAN+rVV10": 1.5, "optB88-vdW": 1.47, "RPBE": 2.06, "range": "0.60 eV, 37% of their mean size (0.04 eV without RPBE)", "signs": "agree"}, "mean_of_all_copies_eV": {"rev-vdW-DF2": 0.33, "r²SCAN+rVV10": 0.32, "optB88-vdW": 0.34, "RPBE": 0.87}, "in_rev-vdW-DF2": {"copies_by_their_bonds": {"N to 2 Ir": 8, "N to 4 Ir": 4, "N to 3 Ir": 2}, "bonds_to_the_slab_Å": {"N–Ir": "1.98 to 2.27"}, "to_the_nearest_other_copy_Å": "2.64 to 2.91", "mean_bader_charge_e": -0.54, "work_function_eV": 3.93, "largest_move_of_a_slab_atom_Å": 0.24, "the_last_copy_is_bonded": "N to 4 Ir", "the_last_copy's_wavenumbers_cm-1": "264 373 496 870 925 3297", "structure_Å": "N 5.59 6.77 1.55; H 6.52 6.78 2.05; N 2.83 6.84 1.56; H 3.76 6.82 2.05; N 9.27 3.93 1.19; H 9.29 3.92 2.22; N 10.99 6.83 1.56; H 11.93 6.83 2.05; N 2.65 1.38 1.56; H 1.72 1.38 2.05; N 8.23 6.80 1.52; H 9.11 6.82 2.09; N 4.24 4.11 1.14; H 4.22 4.12 2.17; N -0.10 1.38 1.56; H -1.03 1.36 2.05; N 9.40 9.57 1.14; H 9.42 9.58 2.17; N 1.33 4.11 1.15; H 1.33 4.14 2.18; N 8.05 1.31 1.55; H 7.12 1.32 2.05; N 5.41 1.34 1.52; H 4.53 1.36 2.09; N 4.37 9.39 1.19; H 4.35 9.37 2.22; N 1.40 9.57 1.15; H 1.40 9.59 2.18"}}, {"copies": 16, "per_nm²": 13.4, "each_further_copy_eV": {"rev-vdW-DF2": 1.22, "r²SCAN+rVV10": 1.42, "optB88-vdW": 1.19, "RPBE": 1.73, "range": "0.54 eV, 39% of their mean size (0.23 eV without RPBE)", "signs": "agree"}, "mean_of_all_copies_eV": {"rev-vdW-DF2": 0.44, "r²SCAN+rVV10": 0.45, "optB88-vdW": 0.44, "RPBE": 0.97}, "in_rev-vdW-DF2": {"copies_by_their_bonds": {"N to 2 Ir": 16}, "bonds_to_the_slab_Å": {"N–Ir": "1.97"}, "to_the_nearest_other_copy_Å": "2.73", "mean_bader_charge_e": -0.47, "work_function_eV": 4.7, "largest_move_of_a_slab_atom_Å": 0.14, "the_last_copy's_wavenumbers_cm-1": "278 517 550 767 1011 2970", "structure_Å": "N 10.83 6.82 1.54; H 9.95 6.82 2.13; N 10.83 1.36 1.54; H 9.95 1.36 2.12; N 2.64 1.36 1.55; H 1.77 1.36 2.12; N 2.64 6.82 1.55; H 1.77 6.82 2.13; N 8.10 1.36 1.54; H 7.22 1.36 2.13; N 8.10 6.82 1.54; H 7.22 6.82 2.13; N 5.37 4.09 1.54; H 4.50 4.09 2.12; N 10.83 9.55 1.55; H 9.95 9.55 2.12; N 5.37 1.36 1.55; H 4.49 1.36 2.13; N 5.37 6.82 1.55; H 4.49 6.82 2.13; N 8.10 9.55 1.55; H 7.22 9.55 2.12; N 2.64 9.55 1.54; H 1.77 9.55 2.12; N 5.37 9.55 1.54; H 4.49 9.55 2.12; N 10.83 4.09 1.55; H 9.95 4.09 2.13; N 8.10 4.09 1.55; H 7.22 4.09 2.13; N 2.64 4.09 1.54; H 1.77 4.09 2.12"}}, {"copies": 17, "per_nm²": 14.3, "mean_of_all_copies_eV": {"rev-vdW-DF2": 0.61, "r²SCAN+rVV10": 0.58, "optB88-vdW": 0.6, "RPBE": 1.16}, "in_rev-vdW-DF2": {"copies_by_their_bonds": {"N to 3 Ir": 15, "N to 2 Ir": 1, "N to 1 Ir": 1}, "bonds_to_the_slab_Å": {"N–Ir": "1.97 to 2.11"}, "to_the_nearest_other_copy_Å": "2.45 to 2.79", "mean_bader_charge_e": -0.57, "work_function_eV": 3.17, "largest_move_of_a_slab_atom_Å": 1.55, "the_last_copy_is_bonded": "N to 1 Ir", "the_last_copy's_wavenumbers_cm-1": "206 266 452 482 941 3169", "structure_Å": "N 5.49 6.48 1.21; H 5.51 6.55 2.24; N 2.74 6.47 1.22; H 2.74 6.54 2.25; N 9.47 3.30 1.22; H 9.38 3.30 2.27; N 10.96 6.55 1.16; H 10.90 6.65 2.20; N 6.86 3.51 1.44; H 7.03 3.22 2.42; N 2.76 0.99 1.25; H 2.76 1.06 2.28; N 8.16 6.56 1.17; H 8.23 6.60 2.21; N 4.10 3.59 1.49; H 4.11 3.38 2.50; N 0.05 1.05 1.27; H 0.03 1.18 2.29; N 9.59 9.08 1.33; H 9.57 8.90 2.35; N 1.37 3.55 1.47; H 1.30 3.30 2.48; N 8.24 0.51 1.99; H 8.22 -0.31 2.65; N 6.82 9.12 1.31; H 6.85 8.97 2.34; N 5.46 1.05 1.33; H 5.47 1.15 2.36; N 4.12 9.02 1.45; H 4.14 8.79 2.46; N 1.38 9.02 1.44; H 1.33 8.78 2.44; N 9.48 5.19 2.79; H 10.45 4.95 3.09"}}], "denser_layers": "With 18 copies PET-MAD's relaxations left no such layer: two copies came within bonding distance (64 starts). DFT didn't try that count. Beyond 16 in the cell further copies bind over 3.5 eV more weakly than a lone one in rev-vdW-DF2, so those rows are forced packings. A real layer may saturate well before that, or take up more by rebuilding the face further.", "unevenness": "In rev-vdW-DF2 these counts lie above patches of a thinner and a denser layer: 11 (0.54 eV a cell), 14 (0.24 eV a cell). Either the copies gather into islands, or the denser layer rebuilds the face, or the cell or the search missed a lower arrangement.", "lower_structures": ["In rev-vdW-DF2, with 17 in the cell, a start in which two copies came within bonding distance ended 1.83 eV a cell lower, so that layer is at best metastable."], "whether_the_methods_agree_on_further_copies": {"margin_eV": 0.05, "on_each_member's_sign": {"agree": 5, "disagree": 2}, "on_each_pair's_order": {"agree": 17, "disagree": 0, "too_close_to_tell": 4}}, "doubts": ["Some of these results are doubtful; see the notes after them."], "notes_on_the_results": {"doubts": ["With 11, 17 in the cell, atoms of the slab move by up to 1.6 Å, which the listed structures don't show. So those energies include a lifting of atoms or a rebuilding of the face, which wasn't searched for itself. They can lie several eV a cell above the lowest, so no further copy's energy is listed between such a row and the next."]}, "run_times": ["a search for a fragment's layers with the learned potential PET-MAD (116 atoms): 3,399 s on 16 vCPUs (AMD EPYC).", "anneals by molecular dynamics, and relaxations with a learned potential, and not DFT, 10 runs (82 to 114 atoms): 108 to 148 s each on one shared H100.", "relaxations with a learned potential, and not DFT, 10 runs (82 to 114 atoms): 1 to 2 s each on one shared H100.", "rev-vdW-DF2 relaxation of a slab in our DFT code, 37 runs (80 to 114 atoms): 58 to 948 s each on 16 vCPUs (AMD EPYC, Intel Xeon).", "rev-vdW-DF2 single point on a slab in our DFT code, with a search for lower electronic states, 12 runs (80 to 114 atoms): 29 to 1,430 s each on 16 vCPUs (AMD EPYC, Intel Xeon).", "r²SCAN+rVV10 single point on a slab in our DFT code, with a search for lower electronic states, 11 runs (80 to 114 atoms): 193 to 1,160 s each on 16 vCPUs (AMD EPYC, Intel Xeon).", "optB88-vdW single point on a slab in our DFT code, with a search for lower electronic states, 11 runs (80 to 114 atoms): 49 to 265 s each on 16 vCPUs (AMD EPYC, Intel Xeon).", "RPBE single point on a slab in our DFT code, with a search for lower electronic states, 11 runs (80 to 114 atoms): 56 to 188 s each on 16 vCPUs (AMD EPYC, Intel Xeon).", "rev-vdW-DF2 force constants of an adsorbate by finite differences in our DFT code, 10 runs (82 to 114 atoms): 262 to 939 s each on 16 vCPUs (AMD EPYC, Intel Xeon)."]}